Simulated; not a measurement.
{"formula": "Er2Ru3Ge5", "space_group": "Ibam", "property": "surface energy and work function", "of": {"face": "(1 0 1)", "termination": "Ru, with Ge at 0.41 Å beneath it as cut"}, "method": {"name": "r²SCAN on a slab", "program": "our DFT code", "known_error": "In our r²SCAN tests, work functions were 0.2 eV too low on average and up to 0.7 (37 faces of 16 crystals), and five elements' mean surface energies within 21% of measurement; compounds' are untested."}, "notes": ["The surface stress is rough: in our test on one face of a metal, it went from 0.8 to 1.9 N/m with the mesh and the thickness.", "The cut breaks 14.3 Er–Ge (3.07 to 3.27 Å), 8.6 Er–Ru (3.15 to 3.16 Å), 8.6 Ru–Ge (2.47 to 2.49 Å), 2.9 Ge–Ge (2.68 Å) and 1.4 Ru–Ru (2.85 Å) bonds per nm², for the two new faces together.", "The slab is bare and stoichiometric. A learned potential (PET-OMat) chose its cut and starting positions, from which r²SCAN relaxed it. A reconstruction may have been missed, and no other thickness was tried.", "The remaining notes are on the crystal's structure and ground state.", "Er is calculated as trivalent, with its 4f electrons held in the core, so their moment and levels are left out. Its PAW file is pslibrary's, regenerated with an added f projector that was set by agreement with VASP."], "caution": "The crystal's structure or ground state is in some doubt; see the notes after the results.", "values": {"surface_energy_J_per_m2": 1.32, "work_function_eV": 4.18, "tensile_surface_stress_averaged_over_directions_N_per_m": 2.5, "outer_atoms_move_out_from_slab_middle_A": {"Ru": -0.3}}, "structure": {"cell": {"a": 9.764, "b": 12.407, "c": 5.707}, "sites": [["Er", "8j", 0.2308, 0.3596, 0], ["Ru", "4a", 0, 0, 0.25], ["Ru", "8j", 0.0915, 0.6478, 0], ["Ge", "4b", 0.5, 0, 0.25], ["Ge", "8g", 0, 0.2068, 0.25], ["Ge", "8j", 0.1758, 0.0877, 0]], "relaxed_in": "r²SCAN", "starting_structure": "a calculated one from the Materials Project", "slab": {"atoms": 60, "thickness_A": 14.8, "surface_cell": {"a": 8.39, "b": 8.39, "gamma": 95.3}}}, "ground_state": {"method": "r²SCAN", "program": "our DFT code", "energy_above_hull_meV_per_atom": 0, "magnetic_order_without_4f_moments": "none"}, "notes_on_the_results": {"notes": ["The remaining notes are on the crystal's structure and ground state.", "Learned potentials relaxed some other structures of this formula and put them higher, and DFT didn't calculate them, so one may still be lower."]}, "run_times": {"this_property": ["The learned potential PET-OMat, first guess at the structure, which DFT may not use (20 atoms): 10 s on 4 vCPUs (Intel Xeon).", "The learned potential PET-OMat, screening and relaxations of candidate slabs, 3 runs (at most 112 atoms): from 1.9 min (1 face) to 3.2 min (13 faces) on 16 vCPUs, summing to 7.5 min.", "Our DFT code, r²SCAN relaxation in a fixed cell, 4 runs (cell with vacuum): from 88 s (40 atoms, 49 k-points, 7 steps) to 10 min (80 atoms, 20 k-points, 9 steps) on 16 vCPUs, summing to 17 min.", "Our DFT code, r²SCAN single point, 8 runs: from 38 s (20 atoms, 686 k-points) to 6.8 min (80 atoms, 35 k-points, cell with vacuum) on 16 vCPUs, summing to 21 min.", "Together these used 12 vCPU-hours.", "These runs were for 4 cuts of its faces together."]}}